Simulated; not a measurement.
{"formula": "RuTeSe", "space_group": "P2_1/c", "property": "band gap under pressure", "method": {"name": "r²SCAN, from cells of slightly less and more volume with the shape and atoms relaxed, at 0 K", "program": "dft", "known_error": "In our tests of r²SCAN on nine mostly stiff crystals without moments, the gap's dE/d ln V was on average 1.0 eV from the measured one and its dE/dP 7 meV per GPa, though a soft crystal's error per GPa can be many times that."}, "notes": ["The slopes leave out spin–orbit coupling, which can change them."], "caution": "The crystal's structure or ground state is in some doubt; see the notes after the results.", "values": {"gap_slope_with_pressure_meV_per_GPa": 12.6, "gap_slope_with_log_volume_eV": -1.58, "least_direct_gap_slope_with_log_volume_eV": -2.37, "hydrostatic_bulk_modulus_GPa": 126}, "structure": {"cell": {"a": 6.434, "b": 6.222, "c": 6.444, "beta": 105.36}, "sites": [["Ru", "4e", 0.2413, 0.0063, 0.2459], ["Te", "4e", 0.3533, 0.6285, 0.1435], ["Se", "4e", 0.14, 0.1292, 0.8572]], "relaxed_in": "r²SCAN", "starting_structure": "a calculated one from the Alexandria database"}, "ground_state": {"method": "r²SCAN", "program": "dft", "energy_above_hull_meV_per_atom": 22, "band_gap_eV": 0.73, "band_gap_with_spin_orbit_eV": 0.68, "magnetic_order": "none"}, "notes_on_the_results": {"notes": ["With 2% less and more volume (steps of 0.02 in ln V), and the shape and atoms relaxed, the pressure changes by +2.64 and −2.39 GPa, which is a bulk modulus of 126 GPa. Each 1% of volume changes a by 0.36%, b by 0.30% and c by 0.36%, and the angles too.", "The r²SCAN gap changes by +33 meV when squeezed and by −31 meV when stretched, so dE/d ln V is −1.58 eV and dE/dP is 12.6 meV per GPa.", "The least direct gap changes by +48 meV when squeezed and by −46 meV when stretched, so its dE/d ln V is −2.37 eV and its dE/dP is 18.9 meV per GPa.", "The remaining notes are on the crystal's structure and ground state.", "Another structure of this formula, one from the Materials Project in space group P2_13, lies 6 meV per atom below the crystal.", "Without spin–orbit coupling, a narrow gap in r²SCAN of a compound of Sb, Te, Hg or Tl can be too wide as well as too narrow."]}, "run_times": {"this_property": ["r²SCAN relaxation in a fixed cell, 7 runs (12 atoms, 150 k-points): from 16 s to 49 s (both of those: 3 steps) on 16 vCPUs (Intel Xeon), summing to 3.8 min.", "r²SCAN single point with band energies, 3 runs (12 atoms): from 10 s (96 k-points, bands at 48 k-points) to 15 s (90 k-points, bands at 48 k-points) on 16 vCPUs (Intel Xeon), summing to 37 s.", "Together these used 70 vCPU-minutes."]}}